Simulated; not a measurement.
{"formula": "Co2CrAl", "space_group": "Fm-3m", "property": "surface energy and work function", "of": {"face": "(1 1 1)", "termination": "half a plane of Al, with Co at 0.82 Å beneath it as cut"}, "method": {"name": "r²SCAN on a slab", "program": "dft", "known_error": "In our r²SCAN tests on four faces of Fe and Ni, work functions were 0.25 to 1.0 eV too low, and Fe's mean surface energy matched measurement; other magnets' are untested."}, "notes": ["Those differ slightly, which adds to the error of any difference between the runs, and can by itself fail a check.", "The surface stress is rough: in our test on one face of a metal, it went from 0.8 to 1.9 N/m with the mesh and the thickness.", "The moments are sizes, for each element's outermost atoms, however deep those lie. Each is within a sphere whose radius is about 0.4 of its atom's shortest bond, so a change in that bond at the face changes the value by that alone.", "The cut leaves half of one plane on each side, and a face that ends in a whole plane can have very different values.", "The cut breaks 28.8 Co–Al (2.45 Å), 21.6 Co–Co (2.83 Å), 21.6 Cr–Al (2.83 Å) and 14.4 Co–Cr (2.45 Å) bonds per nm², for the two new faces together.", "The slab is bare and stoichiometric. A learned potential (PET-OMat) chose its cut and starting positions, from which r²SCAN relaxed it. A reconstruction may have been missed, and no other thickness was tried.", "The remaining notes are on the crystal's structure and ground state.", "r²SCAN puts the magnetic metals Cr, Fe and Co too low in energy beside many of their compounds, so one that has been made can seem unstable, most of all where that element is among its competing phases.", "r²SCAN can give a metal moments that are too large, or that the real one lacks, and can choose the wrong order."], "caution": "Some of these results are doubtful; see the notes after them.", "values": {"surface_energy_J_per_m2": 3.01, "work_function_eV": 4.47, "tensile_surface_stress_averaged_over_directions_N_per_m": 0.5, "outer_atoms_move_out_from_slab_middle_A": {"Al": -0.11}, "moment_within_spheres_of_topmost_atoms_μB": {"Co": 1.57, "Cr": 1.9}, "their_moment_within_spheres_in_the_crystal_μB": {"Co": 0.9, "Cr": 1.53}}, "structure": {"cell": {"a": 5.665}, "sites": [["Co", "8c", 0.25, 0.25, 0.25], ["Cr", "4a", 0, 0, 0], ["Al", "4b", 0.5, 0.5, 0.5]], "relaxed_in": "r²SCAN", "starting_structure": "a calculated one from the Materials Project", "slab": {"atoms": 32, "thickness_A": 13.1, "surface_cell": {"a": 4.01, "b": 6.94, "gamma": 90.0}}}, "ground_state": {"method": "r²SCAN", "program": "dft", "energy_above_hull_meV_per_atom": 74, "magnetic_order": "ferromagnetic"}, "notes_on_the_results": {"notes": ["The slab was started in the crystal's magnetic order, and no other was tried, but the spins of some Co atoms near a face turned over.", "Another cut of this face gives 2.84 J/m², as the mean of its two sides.", "Another cut of this face gives 2.93 J/m², as the mean of its two sides."]}, "run_times": {"this_property": ["The learned potential PET-OMat, first guess at the structure, which DFT may not use (4 atoms): 8 s on 4 vCPUs (AMD EPYC).", "The learned potential PET-OMat, screening and relaxations of candidate slabs, 3 runs (at most 96 atoms): from 18 s (1 face) to 72 s (7 faces) on 16 vCPUs (AMD EPYC), summing to 1.8 min.", "r²SCAN relaxation in a fixed cell (24 atoms, 63 k-points, spin-polarised, cell with vacuum, 6 steps): 59 s on 16 vCPUs (AMD EPYC).", "r²SCAN single point, 6 runs (spin-polarised): from 32 s (16 atoms, 196 k-points, cell with vacuum) to 3.1 min (32 atoms, 112 k-points, cell with vacuum) on 16 vCPUs (AMD EPYC), summing to 7.9 min.", "r²SCAN single point, 3 runs (4 atoms, spin-polarised): from 77 s (3,920 k-points) to 2.4 min (4,620 k-points) on 4 vCPUs (AMD EPYC), summing to 5.2 min.", "r²SCAN relaxation in a fixed cell, with its SCF unconverged, 3 runs (spin-polarised, cell with vacuum): from 3.6 min (16 atoms, 81 k-points, 2 steps) to 23 min (32 atoms, 54 k-points) on 16 vCPUs, summing to 34 min.", "r²SCAN relaxation in a fixed cell, 2 runs (16 atoms, 81 k-points, spin-polarised, cell with vacuum): 2.7 min (5 steps) and 12 min (6 steps) on 16 vCPUs (AMD EPYC).", "r²SCAN relaxation in a fixed cell, 2 runs (32 atoms, 54 k-points, spin-polarised, cell with vacuum): 35 min (5 steps) and 87 min (9 steps) on 32 vCPUs (AMD EPYC).", "Together these used 81 vCPU-hours.", "These runs were for 5 cuts of its faces together."]}}